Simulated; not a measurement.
{"material": "amorphous Y₂O₃ on monolayer MoTe₂", "family": "amorphous insulators on monolayer channels", "design": {"channel": "MoTe2", "host": "Y", "guest": null, "share": 0.2, "nitrogen": 0}, "what": "one periodic stack of partly crystallised Y₂O₃ and monolayer MoTe₂, with two interfaces", "formula": "Mo12Y54H8O85Te24", "method": "A stack is periodic, with one perfect trigonal prismatic sheet of 12 formula units between the two faces of a film of the insulator. The film was melted and quenched alone by the learned potential PET-MAD, with every mass set to 25 u, and four hydrogens on each face, which extra anions balance (two H₂O in an oxide). Restraints kept it within 21 Å, the anions apart, and each hydrogen on an anion near its face. That potential, with D3's dispersion, laid the sheet on the film and set the stack's height. Then r²SCAN+rVV10 relaxed its atoms for up to about eight steps at Γ, and r²SCAN at one other k-point lined up the sheet and the film's middle by the potentials at their atoms. The insulator's edges are medians over 6 cells of the glass alone, which PET-MAD quenched and r²SCAN relaxed. They are from PBE0 with 1/ε∞ of exact exchange, in one snapshot of PET-MAD's zero-point and 300 K vibrations. The sheet is cut from the 2H crystal, as r²SCAN+rVV10 relaxes that. Its edges are the free sheet's in HSE06, each moved as spin–orbit coupling moves r²SCAN's. The code is our DFT code, but for the crystal, the spin–orbit shifts and the glass's ε∞, which are VASP's.", "check_against_measurements": {"summary": "This method failed its check, against 20 barriers for holes by photoemission on MoS₂ and WS₂ of one or more layers. A change of insulator was 1.31 eV off (root mean square), where 0.5 was allowed and predicting no change gives 1.28. The values were 1.0 eV off, and the worst, one each of TiO₂ and ZnO, 2.5 eV. Three changes of channel on silica were 0.95 eV off, against 0.57. Six conduction edges by internal photoemission were from 0.4 eV too low to 1.4 eV too high. These figures are from before hydrogen was tethered to the anions in the melt. The channel's gap, which the barrier for electrons subtracts, is unchecked, as are the density, the permittivity and the bonds.", "properties": {}}, "caveats": ["The barriers rest on the dipoles of the film's faces, which the potential and the assumed amount of hydrogen set, and the standard errors leave that out. The potential feels no long-range field, and nothing keeps a film unpolarised. So a stack's barriers are for the film's middle, between faces whose own can differ by 2 eV. An insulator that is grown on a sheet may meet it quite differently, and its screening of the sheet's gap isn't included.", "A stack has a gap if r²SCAN gives it over 0.3 eV at its one k-point. The others are averaged in, and the mean is unsound if they are the majority.", "By our own rule, a cell is partly crystallised if its cations' strongest Bragg peak is over half a perfect crystal's. Glassy ones have 0.15 to 0.4 of it, and some lie between.", "The hybrid's gaps of these glasses can miss those of real films by about 2 eV either way. Silica's is 9.9 eV against a measured 8.9 (Afanas'ev and Stesmans, 2000).", "The quick quench leaves defects in some films, such as molecules of water, or silicon with under four anions."], "this_stack": {"electron_barrier_ev": 2.87, "hole_barrier_ev": 1.22, "r2scan_gap_at_one_k_point_ev": 1.136}, "mean_of_all_stacks": {"electron_barrier_ev": 2.704, "hole_barrier_ev": 1.387, "percent_with_a_gap": 100.0}, "partly_crystallised": true, "strongest_bragg_peak_of_the_cations": 0.513, "closest_pair_across_without_hydrogen": {"atoms": "Te–O", "angstrom": 3.14}, "hydrogens_on_no_anion": 0, "oxygens_with_two_or_more_hydrogens": 0, "quench_ps": 15.0, "structure_from_learned_potential": {"lattice_angstrom": [[12.271, 0.0, 0.0], [-6.135, 10.627, 0.0], [0.0, 0.0, 25.756]], "sites_fractional": [["Mo", 0.1829, 0.677, 0.0664], ["Te", 0.8496, 0.3431, 0.9944], ["Te", 0.8547, 0.3427, 0.1303], ["Mo", 0.3513, 0.0099, 0.0659], ["Te", 0.0175, 0.6775, 0.9954], ["Te", 0.0155, 0.6772, 0.1355], ["Mo", 0.1855, 0.1776, 0.0635], ["Te", 0.8497, 0.8416, 0.9949], ["Te", 0.851, 0.846, 0.1359], ["Mo", 0.3495, 0.5102, 0.0655], ["Te", 0.0164, 0.1736, 0.9935], ["Te", 0.0161, 0.1748, 0.131], ["Mo", 0.5179, 0.8461, 0.0672], ["Te", 0.1824, 0.5123, 0.9959], ["Te", 0.1817, 0.5072, 0.135], ["Mo", 0.5156, 0.3427, 0.0653], ["Te", 0.1848, 0.0086, 0.995], ["Te", 0.1825, 0.0103, 0.1341], ["Mo", 0.6868, 0.6786, 0.0666], ["Te", 0.3511, 0.3454, 0.9945], ["Te", 0.3483, 0.3427, 0.1351], ["Mo", 0.8478, 0.0074, 0.0639], ["Te", 0.5221, 0.6815, 0.9985], ["Te", 0.5166, 0.6762, 0.1358], ["Mo", 0.6818, 0.1742, 0.0641], ["Te", 0.3508, 0.8421, 0.9966], ["Te", 0.3492, 0.8434, 0.1369], ["Mo", 0.8513, 0.5122, 0.0646], ["Te", 0.5149, 0.1755, 0.9951], ["Te", 0.518, 0.1768, 0.1351], ["Mo", 0.0156, 0.8434, 0.065], ["Te", 0.683, 0.5106, 0.9961], ["Te", 0.6835, 0.5092, 0.1354], ["Mo", 0.0199, 0.3427, 0.0625], ["Te", 0.6819, 0.008, 0.9948], ["Te", 0.6864, 0.0124, 0.1356], ["O", 0.8392, 0.3293, 0.6552], ["O", 0.4539, 0.0228, 0.5573], ["Y", 0.0265, 0.2803, 0.7681], ["Y", 0.4778, 0.7816, 0.864], ["O", 0.2715, 0.1508, 0.6843], ["Y", 0.2247, 0.905, 0.3052], ["O", 0.0919, 0.6422, 0.4254], ["Y", 0.7888, 0.346, 0.572], ["O", 0.1556, 0.8708, 0.4938], ["O", 0.0977, 0.932, 0.7744], ["Y", 0.5762, 0.5239, 0.4059], ["Y", 0.8922, 0.4527, 0.7268], ["Y", 0.43, 0.0182, 0.8425], ["O", 0.1897, 0.2009, 0.325], ["Y", 0.6061, 0.5959, 0.2771], ["Y", 0.5852, 0.6559, 0.7639], ["O", 0.6648, 0.8758, 0.8216], ["O", 0.6116, 0.2647, 0.6268], ["O", 0.6433, 0.2361, 0.8572], ["O", 0.6664, 0.3622, 0.7357], ["O", 0.7269, 0.2033, 0.3918], ["Y", 0.907, 0.7337, 0.3285], ["O", 0.1914, 0.9819, 0.5932], ["O", 0.6579, 0.2731, 0.4986], ["O", 0.1052, 0.2856, 0.242], ["Y", 0.7531, 0.9042, 0.2893], ["O", 0.5032, 0.5899, 0.5588], ["Y", 0.4646, 0.2276, 0.4632], ["O", 0.3175, 0.2126, 0.4101], ["O", 0.215, 0.9529, 0.3831], ["O", 0.1274, 0.3655, 0.3823], ["O", 0.9388, 0.8377, 0.4104], ["Y", 0.5701, 0.3394, 0.8075], ["Y", 0.2747, 0.8455, 0.4306], ["Y", 0.9569, 0.7099, 0.4682], ["O", 0.3946, 0.1683, 0.8126], ["O", 0.0908, 0.1603, 0.4599], ["O", 0.3282, 0.1956, 0.5304], ["Y", 0.6562, 0.1831, 0.6982], ["O", 0.2399, 0.5794, 0.3136], ["O", 0.1081, 0.6867, 0.6047], ["O", 0.4845, 0.4226, 0.4817], ["O", 0.9432, 0.3318, 0.4578], ["Y", 0.0855, 0.056, 0.6409], ["O", 0.5525, 0.7355, 0.2755], ["Y", 0.0601, 0.5522, 0.3466], ["O", 0.1698, 0.2644, 0.6167], ["O", 0.9692, 0.1212, 0.6923], ["O", 0.2256, 0.2987, 0.7649], ["O", 0.8548, 0.5927, 0.6851], ["O", 0.0006, 0.6194, 0.7758], ["O", 0.9794, 0.0439, 0.5608], ["O", 0.8699, 0.7583, 0.5375], ["O", 0.786, 0.7896, 0.7572], ["Y", 0.2074, 0.6132, 0.6537], ["Y", 0.2307, 0.1171, 0.7652], ["O", 0.7621, 0.1411, 0.5602], ["Y", 0.9313, 0.6999, 0.6111], ["O", 0.6177, 0.8806, 0.3697], ["Y", 0.6396, 0.4459, 0.6599], ["Y", 0.776, 0.8885, 0.5387], ["O", 0.748, 0.5207, 0.5887], ["O", 0.3693, 0.5822, 0.8967], ["Y", 0.0937, 0.5171, 0.4979], ["Y", 0.4303, 0.7022, 0.3436], ["Y", 0.9212, 0.2148, 0.3875], ["Y", 0.7181, 0.094, 0.8229], ["O", 0.7522, 0.5621, 0.4513], ["O", 0.6995, 0.0661, 0.2862], ["Y", 0.4528, 0.6822, 0.4953], ["O", 0.4649, 0.0303, 0.6672], ["O", 0.6634, 0.7346, 0.4781], ["Y", 0.3992, 0.2505, 0.3298], ["O", 0.4048, 0.7839, 0.6271], ["Y", 0.1404, 0.0382, 0.5183], ["Y", 0.7841, 0.9199, 0.6908], ["O", 0.7947, 0.743, 0.2641], ["Y", 0.7927, 0.4025, 0.441], ["O", 0.5639, 0.9854, 0.8809], ["O", 0.425, 0.5938, 0.4169], ["O", 0.9441, 0.857, 0.6637], ["Y", 0.405, 0.1429, 0.6134], ["O", 0.5118, 0.1411, 0.3114], ["O", 0.4714, 0.0271, 0.4385], ["Y", 0.7644, 0.865, 0.4125], ["O", 0.9014, 0.0436, 0.242], ["O", 0.8931, 0.0258, 0.3588], ["Y", 0.6677, 0.5749, 0.5241], ["O", 0.7521, 0.2882, 0.2396], ["O", 0.2645, 0.7233, 0.7224], ["Y", 0.1839, 0.6437, 0.7955], ["O", 0.2403, 0.4459, 0.5034], ["Y", 0.6385, 0.0731, 0.4886], ["O", 0.2954, 0.0926, 0.2661], ["Y", 0.3419, 0.383, 0.5582], ["O", 0.6854, 0.0282, 0.6788], ["Y", 0.9898, 0.2822, 0.6409], ["O", 0.9303, 0.3295, 0.3181], ["Y", 0.5792, 0.9737, 0.6028], ["Y", 0.9049, 0.2229, 0.2471], ["Y", 0.5074, 0.6703, 0.6366], ["O", 0.4441, 0.3505, 0.6222], ["Y", 0.2589, 0.3554, 0.4334], ["O", 0.3656, 0.847, 0.3518], ["Y", 0.2662, 0.8478, 0.5621], ["O", 0.2887, 0.724, 0.5016], ["O", 0.0694, 0.4306, 0.7016], ["O", 0.4101, 0.6449, 0.7979], ["O", 0.5722, 0.7846, 0.7097], ["O", 0.5974, 0.3957, 0.2756], ["Y", 0.0959, 0.0409, 0.3829], ["O", 0.6947, 0.6845, 0.3563], ["O", 0.8305, 0.2569, 0.766], ["O", 0.0679, 0.7103, 0.3059], ["O", 0.9168, 0.1222, 0.8256], ["O", 0.854, 0.5036, 0.358], ["Y", 0.9472, 0.7657, 0.7422], ["O", 0.4267, 0.4522, 0.3274], ["Y", 0.2177, 0.3945, 0.3063], ["Y", 0.1075, 0.0964, 0.255], ["O", 0.58, 0.8842, 0.525], ["Y", 0.9609, 0.1969, 0.5145], ["O", 0.3111, 0.5148, 0.639], ["O", 0.8066, 0.0346, 0.4685], ["O", 0.5794, 0.3411, 0.389], ["O", 0.3265, 0.8142, 0.8382], ["O", 0.9166, 0.5218, 0.5092], ["O", 0.6959, 0.8454, 0.6145], ["Y", 0.4584, 0.8785, 0.7151], ["O", 0.05, 0.9318, 0.3059], ["Y", 0.5573, 0.0196, 0.3621], ["O", 0.1378, 0.4487, 0.815], ["Y", 0.3205, 0.4579, 0.8268], ["O", 0.5481, 0.0408, 0.7747], ["O", 0.5302, 0.5357, 0.6944], ["O", 0.5129, 0.4768, 0.8136], ["Y", 0.7225, 0.3243, 0.3228], ["Y", 0.3168, 0.3604, 0.6805], ["O", 0.0001, 0.3683, 0.5651], ["H", 0.7619, 0.3544, 0.2168], ["H", 0.5922, 0.3582, 0.2422], ["H", 0.4671, 0.121, 0.2783], ["H", 0.6513, 0.0741, 0.2583], ["H", 0.6572, 0.2424, 0.8941], ["H", 0.3376, 0.5512, 0.9309], ["H", 0.7319, 0.8637, 0.8072], ["H", 0.9329, 0.0609, 0.8415]]}, "structure_after_r2scan": {"lattice_angstrom": [[12.271, 0.0, 0.0], [-6.135, 10.627, 0.0], [0.0, 0.0, 25.756]], "sites_fractional": [["Mo", 0.2149, 0.6463, 0.0671], ["Te", 0.8826, 0.3105, 0.9963], ["Te", 0.8863, 0.3097, 0.1337], ["Mo", 0.3826, 0.9779, 0.0658], ["Te", 0.0489, 0.6446, 0.9961], ["Te", 0.0486, 0.6467, 0.1369], ["Mo", 0.2184, 0.1455, 0.0647], ["Te", 0.8811, 0.8108, 0.9955], ["Te", 0.8846, 0.8146, 0.1378], ["Mo", 0.3844, 0.4787, 0.0669], ["Te", 0.0491, 0.1426, 0.9952], ["Te", 0.0509, 0.1415, 0.1342], ["Mo", 0.5477, 0.8107, 0.067], ["Te", 0.2146, 0.4773, 0.9993], ["Te", 0.2155, 0.4777, 0.1368], ["Mo", 0.5486, 0.3116, 0.0668], ["Te", 0.216, 0.9771, 0.9955], ["Te", 0.2147, 0.9775, 0.1351], ["Mo", 0.7188, 0.6479, 0.0673], ["Te", 0.3849, 0.3144, 0.9958], ["Te", 0.3817, 0.3108, 0.1367], ["Mo", 0.8816, 0.9762, 0.0657], ["Te", 0.5518, 0.6459, 0.9975], ["Te", 0.5501, 0.6448, 0.1373], ["Mo", 0.7143, 0.1437, 0.0659], ["Te", 0.3819, 0.8107, 0.9968], ["Te", 0.3817, 0.8122, 0.1371], ["Mo", 0.8846, 0.4788, 0.0664], ["Te", 0.5488, 0.1461, 0.9965], ["Te", 0.548, 0.1436, 0.1364], ["Mo", 0.0469, 0.8108, 0.0655], ["Te", 0.717, 0.4794, 0.9975], ["Te", 0.7172, 0.4793, 0.136], ["Mo", 0.0507, 0.3085, 0.0657], ["Te", 0.7138, 0.9767, 0.9963], ["Te", 0.7156, 0.9775, 0.1363], ["O", 0.8176, 0.3491, 0.6561], ["O", 0.4417, 0.0348, 0.5585], ["Y", 0.0138, 0.2869, 0.7653], ["Y", 0.4635, 0.796, 0.8552], ["O", 0.2636, 0.1622, 0.6852], ["Y", 0.2206, 0.9078, 0.3082], ["O", 0.0862, 0.6493, 0.4279], ["Y", 0.784, 0.3693, 0.5713], ["O", 0.1527, 0.8782, 0.4952], ["O", 0.0952, 0.937, 0.7722], ["Y", 0.5685, 0.5253, 0.407], ["Y", 0.8722, 0.4589, 0.7283], ["Y", 0.4167, 0.0292, 0.8315], ["O", 0.1871, 0.2041, 0.3266], ["Y", 0.6011, 0.5975, 0.2804], ["Y", 0.5725, 0.6697, 0.7595], ["O", 0.6552, 0.8862, 0.8206], ["O", 0.5969, 0.2728, 0.626], ["O", 0.6243, 0.2418, 0.8532], ["O", 0.65, 0.3708, 0.7361], ["O", 0.7223, 0.2053, 0.3959], ["Y", 0.9023, 0.7345, 0.3301], ["O", 0.1804, 0.9842, 0.5958], ["O", 0.6572, 0.2866, 0.4995], ["O", 0.0952, 0.2857, 0.2443], ["Y", 0.7462, 0.9036, 0.2901], ["O", 0.4903, 0.6055, 0.555], ["Y", 0.4612, 0.2295, 0.4664], ["O", 0.321, 0.2226, 0.4111], ["O", 0.2168, 0.9639, 0.385], ["O", 0.1218, 0.3665, 0.384], ["O", 0.936, 0.8427, 0.4102], ["Y", 0.5562, 0.3549, 0.8073], ["Y", 0.2734, 0.8554, 0.434], ["Y", 0.9542, 0.7206, 0.4703], ["O", 0.3813, 0.1828, 0.8087], ["O", 0.0894, 0.1599, 0.4591], ["O", 0.3229, 0.2006, 0.5313], ["Y", 0.6381, 0.1882, 0.699], ["O", 0.2346, 0.5808, 0.3158], ["O", 0.0908, 0.6857, 0.5992], ["O", 0.4782, 0.4299, 0.4831], ["O", 0.9366, 0.341, 0.4629], ["Y", 0.0786, 0.0672, 0.641], ["O", 0.5469, 0.7366, 0.277], ["Y", 0.0564, 0.5555, 0.3499], ["O", 0.1672, 0.2676, 0.6123], ["O", 0.9664, 0.1281, 0.6961], ["O", 0.2155, 0.313, 0.7635], ["O", 0.8448, 0.6049, 0.6853], ["O", 0.9821, 0.6268, 0.7765], ["O", 0.977, 0.0575, 0.5626], ["O", 0.8699, 0.7753, 0.5374], ["O", 0.7742, 0.8028, 0.7563], ["Y", 0.1556, 0.5702, 0.6435], ["Y", 0.2127, 0.1276, 0.7644], ["O", 0.7799, 0.1697, 0.5619], ["Y", 0.9248, 0.7139, 0.6114], ["O", 0.6121, 0.8823, 0.372], ["Y", 0.6287, 0.456, 0.659], ["Y", 0.7801, 0.9136, 0.5385], ["O", 0.7393, 0.5356, 0.5883], ["O", 0.3701, 0.6067, 0.893], ["Y", 0.0872, 0.5304, 0.5013], ["Y", 0.4247, 0.705, 0.3457], ["Y", 0.9172, 0.2162, 0.3939], ["Y", 0.7059, 0.1032, 0.8214], ["O", 0.7452, 0.5738, 0.4526], ["O", 0.6909, 0.0653, 0.2874], ["Y", 0.4644, 0.7164, 0.4938], ["O", 0.4577, 0.0331, 0.6666], ["O", 0.6659, 0.7566, 0.4801], ["Y", 0.3959, 0.2525, 0.3313], ["O", 0.3999, 0.8019, 0.6214], ["Y", 0.1354, 0.0422, 0.5204], ["Y", 0.777, 0.931, 0.6886], ["O", 0.7885, 0.7436, 0.265], ["Y", 0.788, 0.4162, 0.4412], ["O", 0.5413, 0.9941, 0.8776], ["O", 0.4195, 0.6016, 0.4202], ["O", 0.9308, 0.8679, 0.6641], ["Y", 0.3937, 0.1526, 0.6124], ["O", 0.5077, 0.1436, 0.3128], ["O", 0.4741, 0.0364, 0.4406], ["Y", 0.7659, 0.8746, 0.4126], ["O", 0.8933, 0.0417, 0.2411], ["O", 0.89, 0.033, 0.3573], ["Y", 0.6609, 0.5932, 0.5244], ["O", 0.754, 0.295, 0.24], ["O", 0.2284, 0.7018, 0.7103], ["Y", 0.1654, 0.6471, 0.7877], ["O", 0.1933, 0.4094, 0.5051], ["Y", 0.663, 0.1041, 0.4849], ["O", 0.289, 0.0937, 0.2664], ["Y", 0.3351, 0.3928, 0.5576], ["O", 0.7214, 0.0788, 0.667], ["Y", 0.9174, 0.2487, 0.6414], ["O", 0.921, 0.3312, 0.3229], ["Y", 0.5747, 0.9926, 0.6007], ["Y", 0.8963, 0.2214, 0.2535], ["Y", 0.4932, 0.6849, 0.6331], ["O", 0.4352, 0.362, 0.6218], ["Y", 0.2553, 0.3573, 0.4343], ["O", 0.3606, 0.8502, 0.3548], ["Y", 0.2626, 0.8522, 0.5665], ["O", 0.2859, 0.7306, 0.5034], ["O", 0.0389, 0.4183, 0.7004], ["O", 0.3939, 0.6549, 0.7901], ["O", 0.5618, 0.8083, 0.7063], ["O", 0.5923, 0.3978, 0.2768], ["Y", 0.0929, 0.0456, 0.385], ["O", 0.6903, 0.689, 0.3576], ["O", 0.8127, 0.2608, 0.7646], ["O", 0.0659, 0.7139, 0.3091], ["O", 0.9044, 0.1321, 0.8259], ["O", 0.8497, 0.5107, 0.3585], ["Y", 0.9348, 0.775, 0.742], ["O", 0.4219, 0.455, 0.3307], ["Y", 0.2116, 0.3959, 0.3085], ["Y", 0.0999, 0.096, 0.2583], ["O", 0.5892, 0.9153, 0.5228], ["Y", 0.9914, 0.2313, 0.5192], ["O", 0.3005, 0.5211, 0.6337], ["O", 0.8187, 0.0553, 0.4666], ["O", 0.5815, 0.3479, 0.3903], ["O", 0.3169, 0.8273, 0.821], ["O", 0.908, 0.5313, 0.5098], ["O", 0.687, 0.8568, 0.6126], ["Y", 0.4175, 0.8652, 0.7107], ["O", 0.0455, 0.9326, 0.3078], ["Y", 0.5523, 0.0219, 0.3645], ["O", 0.1249, 0.4588, 0.8131], ["Y", 0.3083, 0.4722, 0.8231], ["O", 0.5402, 0.0436, 0.769], ["O", 0.5221, 0.5537, 0.6907], ["O", 0.5021, 0.4943, 0.811], ["Y", 0.7194, 0.3281, 0.3249], ["Y", 0.3016, 0.3679, 0.6777], ["O", 0.0063, 0.3998, 0.5769], ["H", 0.7642, 0.3618, 0.2174], ["H", 0.5894, 0.3595, 0.2437], ["H", 0.4625, 0.1225, 0.2797], ["H", 0.642, 0.0775, 0.2611], ["H", 0.6241, 0.2308, 0.8903], ["H", 0.3204, 0.5796, 0.9242], ["H", 0.7205, 0.8731, 0.8045], ["H", 0.9144, 0.0638, 0.8383]]}, "definitions": "The barrier for holes is the channel's valence edge less the insulator's, and that for electrons is the insulator's conduction edge less the channel's. By our own rule, the glass's valence edge passes over one filled level for every 20 anions, which in oxides usually puts it 0.2 to 0.7 eV under the highest, and with nitrogen can put it further. Its conduction edge passes over up to as many empty levels that are spread over fewer than ten atoms.", "run_times": ["r²SCAN and HSE06 on the channel in our DFT code, 2 runs (3 to 12 atoms): 17 to 235 s each on 16 vCPUs (AMD EPYC, Intel Xeon).", "melt, quench and vibrations of the glass with PET-MAD, 6 runs (100 atoms): 794 to 1,457 s each on 4 vCPUs (AMD EPYC, Intel Xeon).", "r²SCAN relaxation of the glass in our DFT code, 6 runs (100 atoms): 71 to 793 s each on 16 vCPUs (AMD EPYC, Intel Xeon).", "levels of the glass in our DFT code, once with HSE06 and twice with dielectric-dependent PBE0, 6 runs (100 atoms): 268 to 374 s each on 16 vCPUs (AMD EPYC, Intel Xeon).", "melt and quench of the film with PET-MAD, 16 runs (147 atoms): 976 to 3,776 s each on 4 vCPUs (AMD EPYC, Intel Xeon).", "relaxation of the sheet on the film with PET-MAD and D3, 16 runs (183 atoms): 474 to 769 s each on 4 vCPUs (AMD EPYC).", "r²SCAN+rVV10 relaxation of the stack in our DFT code, 15 runs (183 atoms): 103 to 216 s each on 16 vCPUs (AMD EPYC, Intel Xeon).", "r²SCAN+rVV10 relaxation of the stack in our DFT code, with no result as it stopped with an error, 2 runs: 3,392 to 3,500 s each on 16 vCPUs (AMD EPYC)."]}